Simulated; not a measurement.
{"formula": "RhIr7", "space_group": "Fm-3m", "property": "Mössbauer parameters", "of": {"nucleus": "193Ir"}, "method": {"name": "r²SCAN", "program": "dft", "known_error": "These runs use's own PAW data, which differ from the ground state's."}, "notes": ["Spin–orbit coupling is left out, which can move the gradients at and beside Ir. In our tests it moved some heavy elements' by next to nothing, and Bi's in Bi₂Se₃ by over half."], "caution": "Some of these results are doubtful; see the notes after them.", "values": {"sites": {"Ir1": {"isomer_shift_mm_per_s": 0.12, "quadrupole_splitting_mm_per_s": 0}, "Ir2": {"isomer_shift_mm_per_s": 0.13, "quadrupole_splitting_mm_per_s": 0.22, "Vzz_1e21_V_per_m2": 1.31, "asymmetry": 0.68, "Vzz_axis": "along ⟨110⟩ (towards a neighbouring Rh)"}}, "mean_isomer_shift_mm_per_s": 0.13}, "structure": {"cell": {"a": 7.678}, "sites": [["Rh", "4a", 0, 0, 0], ["Ir", "4b", 0.5, 0.5, 0.5], ["Ir", "24d", 0, 0.25, 0.25]], "relaxed_in": "r²SCAN", "starting_structure": "a calculated one from the Alexandria database"}, "ground_state": {"method": "r²SCAN", "program": "dft", "energy_above_hull_meV_per_atom": 3, "magnetic_order": "none"}, "notes_on_the_results": {"notes": ["The parameters are for atoms at rest. Velocities are for the γ ray of 73 keV. The splitting has the sign of eQVzz, for the ground level's tabulated quadrupole moment Q of +751 mb (Stone, IAEA, INDC(NDS)-0833, 2021). A site's number counts its element's sites in the structure's order.", "At Ir2, a coarser mesh of k-points changes the quadrupole splitting by 0.01 mm/s.", "By Löwdin's projections in the DFT code, Ir1's d orbitals hold 7.85 electrons; Ir2's d orbitals hold 7.85 electrons, and dxy + dx²−y² − (dxz + dyz)/2 − dz² is −0.03, with z along the axis of Vzz. These counts move charge from anions to cations, so they compare only between sites with like neighbours, and to about 0.03 electron. A positive imbalance makes Vzz more positive, but uneven p orbitals, which aren't counted, often outweigh it.", "The isomer shift is against Ir metal, from the density at the nucleus by a straight line that is fitted to the measured shifts of 7 sites. So few sites make the known error itself unsure, and five of them are complex ions, which we calculated in salts of our own choice."]}, "run_times": {"this_property": ["r²SCAN single point with electric field gradients (8 atoms, 15×15×15 k-mesh): 14 s on 4 vCPUs (Intel Xeon).", "r²SCAN single point with electric field gradients on a coarser k-mesh as a check (8 atoms, 12×12×12 k-mesh): 11 s on 4 vCPUs (Intel Xeon).", "r²SCAN single point (8 atoms, 9×9×9 k-mesh): 11 s on 4 vCPUs (AMD EPYC).", "Together these used 2.4 vCPU-minutes."]}}